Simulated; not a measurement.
{"film": "amorphous InGaZnO₄ of low density (5.24 g/cm³)", "defect": "an oxygen vacancy", "method": "Plane-wave PAW DFT in VASP 6.6.1, with the potentials In_d, Ga_d_GW, Zn, O and H, at 450 eV, in a periodic amorphous cell of about 72 metal atoms, made self-consistent at the one k-point (¼, ¼, ¼). Each run begins with a rough one in PBEsol, which in a charged cell gives a BRMIX warning, as it starts from neutral atoms. Every run is a single point at a structure that r²SCAN relaxed in our DFT code, in a cell that a learned potential had quenched. A defect's structure is a minimum from a search about one site. It needn't be the lowest there, nor its charge the stable one. The cell has one defect for about 100 O, and a uniform background cancels any charge. Its O are matched to the perfect film's by the least movement, which also names any vacant site, and a distance from the defect is from the nearest of that site and its H. The O K edge is the absorption of X-rays by one O's 1s electron, in the dipole approximation, as the mean of three polarisations. The cell is made self-consistent, without spin, with a whole 1s electron or half of one taken from that O and from the cell, in the meta-GGA r²SCAN or LAK. With that density held, the empty levels are found at four special k-points. A line's energy is its level, plus the cost in total energy of the whole hole in the same functional, plus one constant for each method, which puts crystalline ZnO's highest peak at 537.6 eV, the median of seven published spectra, which span 1.1 eV. Lines are Gaussians, 1 eV wide at half height, and there are no vibrations or excitations of a second electron. Everything is for 528 to 548 eV. The edge is where the cross-section first reaches 0.25 Mb, the mean energy is weighted by it, and a peak is a maximum that stands out by 3% of the highest. An initial-state shift is the depth of r²SCAN's 1s level with no hole, less the mean in the perfect cell. For that, the levels of the half of the atoms that lie furthest from the defect are aligned with the perfect cell's. The O is the hydroxyl's, or at a vacancy the one within 4 Å whose level the vacancy changes most, up or down. It's compared with the O at the same site of the perfect film. A film's spectrum would be the mean over all its O. The initial-state shifts aren't corrected for the charged defect's periodic images or background. In, Ga and Zn count as bonded to O within 2.65, 2.35 and 2.5 Å, and to H within 2.45, 2.2 and 2.25, and H to O within 1.3.", "film's_making": "The film is modelled by 8 cubic, periodic and stoichiometric cells of 168 atoms, with no surface and no hydrogen of their own. A learned potential cooled each from a melt, at 10 K/ps from 1,900 to 700 K, in a swollen box that it then released, which left it less dense, with wider voids. r²SCAN relaxed the cells to zero pressure, though a cube keeps a shear stress of about 1 GPa, and aged them: it put a vacancy (neutral, and +2) or a proton at each O, or a hydride beside each metal atom, relaxed, undid that and relaxed again, and kept any form that was over 0.04 eV lower with no O–O or metal–metal bond. A wider search can still find lower ones. A sputtered or ALD film isn't made so, and its structure may differ.", "known_errors": "At three sites in r²SCAN with a whole hole, a 3×3×3 mesh in place of the four k-points changed the cross-section by 1% on average, and moved the edge and peaks by at most 0.1 eV, though a faint peak can come or go. No larger cell was tried, and no second code has repeated a spectrum.", "lab_check": "Six measured peaks of crystalline β-Ga₂O₃, In₂O₃ and Mg(OH)₂ were compared with our nearest ones. On the scale that we had fixed beforehand, from the highest peaks of ZnO and MgO, r²SCAN's with a whole hole were 1.0 eV off on average, or 30% of the peaks' spacing, which misses our bar of 15%. That matched different peaks of MgO, so after seeing the spectra we set the scale here on ZnO alone. On it the miss is 0.5 eV (15%) with a whole hole in either functional, which is no fresh test. Half a hole does as well on the oxides, but gives no separate first peak in the hydroxide. The heights weren't checked, and we found no measured spectrum of a film like these or of a defect.", "series": "O K edges: oxygen vacancies in amorphous InGaZnO₄ of low density (5.24 g/cm³)", "cell": {"name": "cell 2, site 98", "atoms_with_no_defect": "In24 Ga24 Zn24 O96", "side_Å": 13.11, "film's_density_g/cm³": 5.24}, "charge": "+2", "metals_about_the_vacant_site_in_the_perfect_film": "InGaZn", "atoms_within_4_Å_of_the_defect_or_described_below,_by_their_numbers_in_this_cell,_xyz_in_Å": "the vacant site: 0.00 0.00 0.00; In 11: 0.31 -1.67 1.94; O 160: -0.13 0.14 2.90; Zn 49: -1.78 2.34 0.19; O 93: -2.54 -0.69 1.82; Zn 55: 0.33 2.15 2.61; O 145: 1.02 -3.16 0.71; O 118: -3.25 1.27 -0.13; O 146: -1.90 -3.14 0.29; O 92: 2.22 2.23 2.04; O 111: -0.77 3.55 -0.96; O 110: -1.07 3.14 1.77; O 139: 2.16 -2.11 -2.35; O 86: 1.99 2.57 -2.10; O 143: -1.33 -2.59 -2.58; O 80: 2.21 -1.49 2.84", "about_this_form": ["The film doesn't go back once this defect is undone, so its changes include a lasting rearrangement."], "O": "atom 160", "is": "the most changed O within 4 Å", "neighbours_(and_how_many_O_each_metal_has)": "Ga at 2.00 Å (5 O), Zn at 2.03 Å (5 O), Zn at 2.08 Å (4 O), In at 2.10 Å (4 O)", "from_the_defect_Å": 2.91, "in_the_perfect_film": "Zn at 1.94 Å (4 O), Ga at 1.95 Å (5 O), Zn at 2.04 Å (4 O), In at 2.17 Å (5 O)", "moved_from_there_Å": 0.06, "initial-state_shift_in_r²SCAN_eV": 0.85, "of_which_the_change_from_the_perfect_film_eV": 0.59, "absorption_in_the_perfect_film": {"cross-section_in_Mb_at_every_0.5_eV_from_528_eV": {"r²SCAN, whole hole": "0.00 0.00 0.00 0.00 0.00 0.00 0.02 0.06 0.15 0.33 0.51 0.67 0.81 0.94 0.96 0.89 0.84 0.81 0.83 0.91 1.00 1.00 0.86 0.73 0.64 0.59 0.54 0.48 0.44 0.40 0.35 0.33 0.31 0.28 0.26 0.26 0.28 0.32 0.39 0.42 0.41", "r²SCAN, half a hole": "0.00 0.00 0.00 0.00 0.00 0.01 0.04 0.11 0.22 0.36 0.50 0.57 0.68 0.84 0.94 0.93 0.86 0.82 0.86 1.04 1.26 1.23 1.07 0.96 0.90 0.82 0.74 0.68 0.62 0.53 0.47 0.43 0.38 0.33 0.30 0.30 0.33 0.40 0.45 0.46 0.47", "LAK, whole hole": "0.00 0.00 0.00 0.00 0.00 0.00 0.02 0.07 0.18 0.34 0.51 0.66 0.81 0.92 0.93 0.88 0.82 0.79 0.80 0.88 0.97 0.93 0.81 0.69 0.61 0.55 0.51 0.47 0.44 0.40 0.34 0.32 0.30 0.28 0.25 0.25 0.28 0.32 0.38 0.40 0.39"}, "peaks_in_eV_(and_Mb)": {"r²SCAN, whole hole": "534.8 (0.97), 538.2 (1.02)", "r²SCAN, half a hole": "535.2 (0.95), 538.2 (1.28)", "LAK, whole hole": "534.7 (0.94), 538.1 (0.98)"}, "edge_eV": {"r²SCAN, whole hole": 532.3, "r²SCAN, half a hole": 532.09, "LAK, whole hole": 532.23}, "mean_energy_eV": {"r²SCAN, whole hole": 538.7, "r²SCAN, half a hole": 539.03, "LAK, whole hole": 538.66}}, "absorption_with_the_defect": {"cross-section_in_Mb_at_every_0.5_eV_from_528_eV": {"r²SCAN, whole hole": "0.00 0.00 0.00 0.00 0.01 0.07 0.28 0.35 0.29 0.35 0.46 0.61 0.81 0.95 0.96 0.93 0.91 0.87 0.80 0.74 0.70 0.69 0.64 0.62 0.64 0.60 0.57 0.57 0.50 0.41 0.35 0.32 0.31 0.31 0.32 0.30 0.28 0.29 0.31 0.34 0.36", "r²SCAN, half a hole": "0.00 0.00 0.00 0.00 0.01 0.10 0.31 0.44 0.45 0.43 0.45 0.54 0.68 0.85 0.99 1.04 1.01 0.98 0.94 0.91 0.91 0.86 0.80 0.82 0.83 0.77 0.76 0.73 0.64 0.53 0.45 0.42 0.40 0.39 0.34 0.32 0.32 0.34 0.36 0.38 0.42", "LAK, whole hole": "0.00 0.00 0.00 0.00 0.03 0.18 0.35 0.26 0.25 0.35 0.48 0.62 0.76 0.86 0.94 0.96 0.90 0.83 0.76 0.70 0.68 0.65 0.61 0.59 0.60 0.56 0.56 0.55 0.48 0.40 0.34 0.31 0.30 0.31 0.31 0.28 0.27 0.29 0.31 0.33 0.35"}, "peaks_in_eV_(and_Mb)": {"r²SCAN, whole hole": "531.3 (0.36), 534.8 (0.96)", "r²SCAN, half a hole": "535.5 (1.04), 539.8 (0.84)", "LAK, whole hole": "531.0 (0.35), 535.4 (0.97)"}, "edge_eV": {"r²SCAN, whole hole": 530.94, "r²SCAN, half a hole": 530.87, "LAK, whole hole": 530.65}, "mean_energy_eV": {"r²SCAN, whole hole": 538.38, "r²SCAN, half a hole": 538.6, "LAK, whole hole": 538.32}}, "change_from_the_perfect_film_eV": {"edge": {"r²SCAN, whole hole": -1.36, "r²SCAN, half a hole": -1.22, "LAK, whole hole": -1.58}, "mean energy": {"r²SCAN, whole hole": -0.31, "r²SCAN, half a hole": -0.43, "LAK, whole hole": -0.34}}, "run_times": ["r²SCAN ground state, with core levels and field gradients, in VASP, 2 runs (167 to 168 atoms): 902 to 1,088 s each on 16 vCPUs (AMD EPYC).", "r²SCAN single point with a core hole, and its absorption at that density, in VASP, 2 runs (167 to 168 atoms): 2,284 to 2,293 s each on 16 vCPUs (AMD EPYC, Intel Xeon).", "r²SCAN single point with half a core hole, and its absorption at that density, in VASP, 2 runs (167 to 168 atoms): 1,644 to 2,735 s each on 16 vCPUs (Intel Xeon).", "LAK single point with a core hole, and its absorption at that density, in VASP, 2 runs (167 to 168 atoms): 1,533 to 2,922 s each on 16 vCPUs (Intel Xeon).", "LAK ground state, with core levels and field gradients, in VASP, 2 runs (167 to 168 atoms): 604 to 921 s each on 16 vCPUs (AMD EPYC, Intel Xeon)."]}